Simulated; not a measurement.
{"formula": "La2ScSb3", "space_group": "C2/m", "property": "plasma frequency and Fermi velocity", "method": {"name": "r²SCAN+rVV10", "program": "The DFT code and BoltzTraP2 26.3.1", "known_error": "In our tests on 28 metals, its plasma frequencies missed the measured ones by 13% in the median and were mostly too high, most of all in the magnets Fe and FeSn, at 1.7 and 2.6 times the measured."}, "notes": ["BoltzTraP2 interpolated the bands from 1241 irreducible k-points. The sums over the Fermi surface are at 300 K, without spin–orbit coupling. The plasma frequency is Drude's, unscreened. All electrons are taken to have one mean free path λ, which isn't calculated. Correlations that make electrons heavier are left out."], "values": {"plasma_frequency_eV": 1.67, "rms_fermi_velocity_1e5_m_per_s": 5.43, "resistivity_times_mean_free_path_1e-16_ohm_m2": 96.9, "lowest_plasma_frequency_eV": 1.63, "highest_plasma_frequency_eV": 1.71, "resistivity_times_mean_free_path_along_best_axis_1e-16_ohm_m2": 93.1, "resistivity_times_mean_free_path_along_worst_axis_1e-16_ohm_m2": 102}, "structure": {"cell": {"a": 7.745, "b": 13.417, "c": 7.73, "beta": 109.65}, "sites": [["La", "2a", 0, 0, 0], ["La", "2d", 0, 0.5, 0.5], ["La", "4g", 0, 0.3379, 0], ["Sc", "4h", 0, 0.1683, 0.5], ["Sb", "4i", 0.2268, 0, 0.7277], ["Sb", "8j", 0.248, 0.1742, 0.2669]], "relaxed_in": "r²SCAN+rVV10", "starting_structure": "a calculated one from the Alexandria database"}, "ground_state": {"method": "r²SCAN+rVV10", "program": "dft", "energy_above_hull_meV_per_atom": 49, "magnetic_order": "none"}, "notes_on_the_results": {"notes": ["The plasma frequency is 1.71 eV at 3° from [101], 1.68 at 3° from [10−1] and 1.63 along b, with a root mean square of 1.67. On their own k-mesh, these sums have 0.11 states per eV and atom at the Fermi level.", "The resistivity times λ is 93.1 × 10⁻¹⁶ Ω m² at 5° from [101], 95.9 at 5° from [10−1] and 102 along b, with a harmonic mean of 96.9."]}, "run_times": {"this_property": ["r²SCAN+rVV10 single point with band energies, 7 runs (12 atoms, 5×5×5 k-mesh): from 12 s (bands at 68 k-points) to 91 s (bands at 1,241 k-points) on 16 vCPUs (AMD EPYC), summing to 4.4 min.", "BoltzTraP2, band interpolation and Boltzmann transport, 4 runs (12 atoms, 6 bands): from 3 s (68 irreducible k-points) to 8 s (1,241 irreducible k-points) on 4 vCPUs (AMD EPYC), summing to 18 s.", "Together these used 72 vCPU-minutes."]}}